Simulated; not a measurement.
{"formula": "Ni9SiSb2", "space_group": "P4/mmm", "property": "Mössbauer parameters", "of": {"nucleus": "121Sb"}, "method": {"name": "r²SCAN", "program": "dft", "known_error": "In our tests its isomer shifts missed 16 measured ones by 0.5 mm/s on average, and its quadrupole couplings missed 83 measured ones of various elements, three of them Sb's, by 10% in the median."}, "notes": ["The parameters are for atoms at rest. Velocities are for the γ ray of 37.13 keV. The coupling is eQVzz, for the ground level's tabulated quadrupole moment Q of −543 mb (Stone, IAEA, INDC(NDS)-0833, 2021).", "The isomer shift is against InSb, from the density at the nucleus by a straight line that is fitted to the measured shifts of 16 sites. In our tests that line put InSb itself at +0.47 mm/s, and not at zero. How well it ranks similar crystals hasn't been tested.", "Spin–orbit coupling is left out, which can move the gradients at and beside Sb. In our tests it moved some heavy elements' by next to nothing, and Bi's in Bi₂Se₃ by over half."], "structure": {"cell": {"a": 3.632, "c": 10.782}, "sites": [["Ni", "1a", 0, 0, 0], ["Ni", "2e", 0, 0.5, 0.5], ["Ni", "2g", 0, 0, 0.3266], ["Ni", "4i", 0, 0.5, 0.1508], ["Si", "1c", 0.5, 0.5, 0], ["Sb", "2h", 0.5, 0.5, 0.3258]], "relaxed_in": "r²SCAN", "starting_structure": "a calculated one from the Alexandria database"}, "values": {"sites": {"Sb": {"isomer_shift_mm_per_s": 2.94, "quadrupole_coupling_mm_per_s": -1.19, "Vzz_1e21_V_per_m2": 2.71, "asymmetry": 0, "Vzz_axis": "along c"}}}, "ground_state": {"method": "r²SCAN", "program": "dft", "energy_above_hull_meV_per_atom": 40, "magnetic_order": "none"}, "notes_on_the_results": {"notes": ["By Löwdin's projections, Sb's valence shell holds 1.61 s and 3.59 p electrons, of which the p orbital along the axis of Vzz holds 1.18 electrons, and the two across it 1.20 each on average. These counts move charge from anions to cations, so they compare only between sites with like neighbours, and to about 0.03 electron. In our tests an imbalance of under 0.2 electron followed the gradient poorly. In a few test crystals an s electron was worth about −19 mm/s of shift, and a p electron +1."]}, "run_times": {"this_property": ["r²SCAN single point with electric field gradients (12 atoms, 1,296 k-points): 23 s on 16 vCPUs (AMD EPYC).", "r²SCAN single point with electric field gradients (12 atoms, 588 k-points): 35 s on 4 vCPUs (AMD EPYC).", "r²SCAN single point (12 atoms, 588 k-points): 46 s on 4 vCPUs (AMD EPYC).", "Together these used 12 vCPU-minutes."]}}